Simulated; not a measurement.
{"formula": "CaAgSn3", "space_group": "Cm", "property": "optical response and colour of a metal", "method": {"name": "r²SCAN", "program": "dft", "known_error": "In our tests on 21 metals, its reflectance near 633 nm missed the measured one by 4 percentage points in the median, but by 19 to 28 in copper, TiN and AuAl₂, and in an earlier test by 38 in VN."}, "notes": ["The spectrum is that of independent particles, without local fields or spin–orbit coupling. The free electrons' damping isn't calculated, but taken as 0.1 eV. The transitions between bands are smeared by 0.1 eV, and their lifetimes, which would smooth peaks and dips, are left out.", "A reflectance is a flat surface's at normal incidence, and the colour is that of its mirror reflection in daylight. They and ε are means over polarisations. The film is free-standing and has that mean ε, and the sunlight is AM1.5G. The sphere is far smaller than the wavelength, and a value for a range is a mean over photon energy. The dip is the lowest clear local minimum from 390 to 750 nm, and its place is only rough.", "r²SCAN puts the filled d bands of Ag too high, so any transitions from them begin too low, in a true metal by some tenths of an eV.", "The lowest plasmon is taken as the first energy at which ε₁ rises through zero with an ε₂ under 2, or under 5 if that zero is sharp. The strongest peak of energy loss can lie far higher. Over 8 eV ε₁ often grazes zero, so the plasmon can be many eV wide, and another zero could have counted. Its energy hasn't been tested against measurement.", "The remaining notes are on the crystal's structure and ground state.", "r²SCAN puts grey tin, the reference for Sn, about 0.1 eV per atom too far below white tin, the metal (against the real difference in Mehl et al., arXiv:2010.07168). So a metal's formation energy can be about 0.1 eV too high for each Sn atom, as our fit to measured intermetallics also finds, with a wide scatter. That changes its energy above the hull only where elemental Sn is a competing phase."], "values": {"unscreened_plasma_energy_of_free_electrons_eV": 5.06, "least_unscreened_plasma_energy_over_polarisations_eV": 2.08, "polarisation_of_plasmon_and_onset": "in the direction in which the crystal conducts best", "lowest_plasmon_eV": 11.73, "interband_onset_eV": null, "reflectance_percent": {"450 nm": 64, "550 nm": 57, "633 nm": 59, "650 nm": 60}, "permittivity_at_633_nm": {"ε1": 0.0, "ε2": 22}, "dip_in_reflectance": {"wavelength_nm": 550, "reflectance_percent": 57}, "interband_ε2": {"0.5 eV": 49, "0.75 eV": 31, "1 eV": 21, "1.25 eV": 20, "1.5 eV": 20, "2 eV": 21, "3 eV": 18, "5 eV": 4.2}, "plasmonic_quality_−ε1/ε2_at_633_nm": 0.0, "colour_CIELAB": {"L*": 81, "a*": 2, "b*": -4, "C*": 5}, "sunlight_absorbed_by_an_opaque_piece_percent": 38, "daylight_through_a_10_nm_film_percent": 20, "width_of_hyperbolic_range_eV": 1.12, "absorption_of_a_small_sphere_in_water_um2_per_um3": {"400 to 700 nm": 11, "700 to 1350 nm": 3.9}, "mean_interband_ε2_from_800_to_2500_nm": 26}, "structure": {"cell": {"a": 12.507, "b": 4.362, "c": 5.472, "beta": 113.58}, "sites": [["Ca", "2a", 0, 0, 0], ["Ag", "2a", 0.3692, 0, 0.2541], ["Sn", "2a", 0.2714, 0, 0.6653], ["Sn", "2a", 0.6008, 0, 0.5434], ["Sn", "2a", 0.7243, 0, 0.1395]], "relaxed_in": "r²SCAN", "starting_structure": "a calculated one from the Alexandria database"}, "ground_state": {"method": "r²SCAN", "program": "dft", "energy_above_hull_meV_per_atom": 123, "magnetic_order": "none"}, "notes_on_the_results": {"notes": ["The free electrons' plasma energy is 5.06 eV (7.3 along c, 4.3 along b and 2.1 perpendicular to the bc plane). The plasmon is given for light polarised in the direction in which the crystal conducts best. With the transitions between bands, the lowest plasmon lies at 11.73 eV, where that polarisation's ε₁ rises through zero and ε₂, with the free electrons' part, is 0.42.", "Up to 8 eV, the mean ε₂ of the transitions between bands has a local peak of 55 at 0.4 eV. For light polarised in the direction in which the crystal conducts best, the ε₂ of the transitions between bands is already over 1 at 0.3 eV, the lowest energy that is looked at, so no onset is given. A clear window, in which it stays under 1 just above the plasmon, is looked for only where the plasmon lies under 5 eV.", "At 633 nm, by axis, ε is −16 + 18i at 3° from c, 5.5 + 18i along b and 11 + 32i nearly perpendicular to the bc plane. Depending on the polarisation, the reflectance runs from 48 to 73%, a contrast of 25 points.", "The absorption of a small sphere of it in water has no strong, clear peak between 0.5 and 5 eV, but rises to 113 μm² per μm³ by 5 eV. The sphere's plasmon needs ε₁ near −3.5 and a small ε₂.", "From 0.50 eV to 1.62 eV the crystal is hyperbolic: ε₁ is negative for one polarisation and positive for another, and in both larger in size than ε₂. The loss matters least at 1.16 eV, where ε is −47 + 31i along c and 27 + 13i perpendicular to the bc plane. Its lower end is set by the positive ε₁, and just beyond it ε is 12 + 12i perpendicular to the bc plane. Its upper end is set by the positive ε₁, and just beyond it ε is 27 + 28i nearly perpendicular to the bc plane."]}, "run_times": {"this_property": ["r²SCAN single point with independent-particle optics (5 atoms, 480 k-points, 80 bands, k·p interpolation between the k-points): 1.8 min on 4 vCPUs (Intel Xeon)."]}}